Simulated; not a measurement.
{"guest": "Cl", "face": "Mo₃Si(110)", "about": "Cl in place of Mo, from the face inwards. That bears on whether it gathers at the face of a growing film of Mo3Si, or is buried in it. The face was cut from the crystal with a = 4.89 Å, with Si outermost.", "method": "Plane-wave PAW DFT in VASP 6.6.1, with its usual datasets at 450 eV. rev-vdW-DF2 made the structures, from the proposals of the learned potential PET-MAD. RPBE, BEEF-vdW and r²SCAN+rVV10 are single points on those, with all lengths scaled to each one's own lattice. The face is an ideal one, in a small cell with no other defect, and energies are electronic unless they say otherwise. The slab is Mo36Si16, 10.1 Å thick with its lowest 16 atoms held, in a cell of 0.68 nm² by 23.9 Å. Its k-mesh is 3×3 for structures and 4×4 shifted for energies, which are extrapolated from a Gaussian smearing of 0.2 eV, and have a dipole correction. The slab's runs have no spin, and each state was tested for a magnet from one start in rev-vdW-DF2. Against rev-vdW-DF2's, lengths are +0.8% in RPBE, +0.4% in BEEF-vdW, -0.2% in r²SCAN+rVV10. The guest is counted from HCl less ½ H2, in the gas, and the atom that it replaces from solid Mo, which needn't be in equilibrium with this compound.", "search": "One Mo atom was replaced in each of 4 of its planes. At each site, PET-MAD relaxed 32 starts up to 1.5 Å off the site, and DFT the lowest one or two that stayed within 2.4 Å of it and left the other atoms on theirs. Any structure in which whole planes of the film had slid was set aside, even if lower, since these values are for the unfaulted film. The guest may be lower between the atoms, on top of the face, or where a neighbour has filled the site, none of which is sought here, and nor is any barrier.", "known_errors": ["Our check against measurements, mostly quoted ones, had only lone atoms in pure metals, with no halogen and only two on a lattice site. It added the interstitials' zero-point energies. For the deepest H's energy against the enthalpy of solution in the bulk, in 14 cases (H), rev-vdW-DF2 was off by a mean 0.11 eV (24% of their mean size), and by 21% in the changes between them, which met our mark. The first figure is 42% in RPBE, 52% in BEEF-vdW and 23% in r²SCAN+rVV10. For the face's state against the deepest, beside the enthalpy of segregation, in 15 cases (C, S, Si and H), rev-vdW-DF2 was off by a mean 0.29 eV (23% of their mean size), and by 56% in the changes between them, which missed our mark. The first figure is 25% in RPBE, 25% in BEEF-vdW and 30% in r²SCAN+rVV10. Those on a lattice site were off by 0.70 eV (50%) and 0.75 eV (79%), against measurements that we had marked beforehand as weak.", "In random samples, the differences between a case's states and tops moved by a mean 0.01 eV (1% of their mean size) and at most 0.10 eV, in 174 cases, with two more k-points each way in rev-vdW-DF2. Lone atoms' formation energies then moved by a mean 0.01 eV (1% of their mean size) and at most 0.14 eV, in 171 cases. The Bader charges' grid wasn't tested.", "Our DFT code, a second code with its own datasets, differed on the energies between states and tops by a mean 0.02 eV (1% of their mean size) and at most 0.14 eV, in 122 cases, and in r²SCAN+rVV10 by a mean 0.02 eV (1% of their mean size) and at most 0.15 eV, in 122 cases. It didn't repeat the formation energies.", "On lattice sites, a larger slab moved those differences in rev-vdW-DF2 by a mean 0.11 eV (13% of their mean size) and at most 0.53 eV, in 18 cases, and the formation energies by a mean 0.09 eV (5% of their mean size) and at most 0.59 eV, in 20 cases.", "Between the atoms, a larger slab moved those differences in rev-vdW-DF2 by a mean 0.08 eV (4% of their mean size) and at most 0.37 eV, in 9 cases, and the formation energies by a mean 0.05 eV (4% of their mean size) and at most 0.20 eV, in 9 cases.", "With three times the starts, on the same potential, 1 of 119 states and 1 of 15 tops were new or over 0.05 eV lower."], "sites": [{"site_under_the_outermost_atoms_Å": 0.6, "the_guest_lies": "beside or over the vacancy, rather than in it", "formation_energy_eV": {"rev-vdW-DF2": 1.19, "RPBE": 1.79, "BEEF-vdW": 1.5, "r²SCAN+rVV10": 1.48, "range": "0.60 eV, 40% of their mean size", "signs": "agree"}, "energy_over_that_at_4.1_Å_eV": {"rev-vdW-DF2": -2.9, "RPBE": -3.04, "BEEF-vdW": -3.07, "r²SCAN+rVV10": -3.15, "range": "0.25 eV, 8% of their mean size", "signs": "agree"}, "in_rev-vdW-DF2": {"move_off_the_site_Å": 1.93, "height_over_the_clean_face's_outermost_atoms_Å": 0.53, "nearest_neighbours_Å": {"Mo": [2.6, 2.6], "Si": [2.76, 2.76, 2.93]}, "bader_charge_e": -0.56, "largest_move_of_a_film_atom_Å": 0.14, "it_and_its_neighbours_Å": "Cl 0.00 0.00 0.53; Mo 1.49 0.46 -1.55; Mo 0.06 -1.56 -1.55; Si 0.66 2.61 -0.06; Si -2.24 -1.50 -0.06; Si 2.34 -1.66 -0.03"}}, {"site_under_the_outermost_atoms_Å": 1.5, "the_guest_lies": "beside or over the vacancy, rather than in it", "formation_energy_eV": {"rev-vdW-DF2": 2.04, "RPBE": 2.64, "BEEF-vdW": 2.34, "r²SCAN+rVV10": 2.36, "range": "0.60 eV, 26% of their mean size", "signs": "agree"}, "energy_over_that_at_4.1_Å_eV": {"rev-vdW-DF2": -2.05, "RPBE": -2.19, "BEEF-vdW": -2.24, "r²SCAN+rVV10": -2.27, "range": "0.22 eV, 10% of their mean size", "signs": "agree"}, "in_rev-vdW-DF2": {"move_off_the_site_Å": 1.49, "height_over_the_clean_face's_outermost_atoms_Å": -0.05, "nearest_neighbours_Å": {"Si": [2.48, 2.5], "Mo": [2.65, 2.78, 2.83]}, "bader_charge_e": -0.67, "largest_move_of_a_film_atom_Å": 0.33, "it_and_its_neighbours_Å": "Cl 0.00 0.00 -0.05; Si -0.79 2.35 0.02; Si 1.04 -2.27 0.02; Mo -1.16 -1.84 -1.56; Mo 1.40 1.88 -1.55; Mo -2.73 0.54 -0.59"}}, {"site_under_the_outermost_atoms_Å": 2.4, "the_guest_lies": "in the site", "formation_energy_eV": {"rev-vdW-DF2": 4.25, "RPBE": 5.05, "BEEF-vdW": 4.76, "r²SCAN+rVV10": 4.85, "range": "0.80 eV, 17% of their mean size", "signs": "agree"}, "energy_over_that_at_4.1_Å_eV": {"rev-vdW-DF2": 0.15, "RPBE": 0.22, "BEEF-vdW": 0.18, "r²SCAN+rVV10": 0.22, "range": "0.07 eV, 36% of their mean size", "signs": "agree"}, "in_rev-vdW-DF2": {"move_off_the_site_Å": 0.62, "height_over_the_clean_face's_outermost_atoms_Å": -2.0, "nearest_neighbours_Å": {"Mo": [2.3, 2.45, 2.45, 2.68], "Si": [2.41, 2.7]}, "bader_charge_e": -0.75, "largest_move_of_a_film_atom_Å": 0.23, "it_and_its_neighbours_Å": "Cl 0.00 0.00 -2.00; Mo 1.14 -1.52 -0.70; Si -1.21 0.10 0.09; Mo 0.92 1.73 -0.53; Mo 2.31 0.72 -2.40; Mo -1.70 0.59 -3.99; Si 0.34 2.31 -3.35"}}, {"site_under_the_outermost_atoms_Å": 4.1, "the_guest_lies": "in the site", "formation_energy_eV": {"rev-vdW-DF2": 4.09, "RPBE": 4.83, "BEEF-vdW": 4.57, "r²SCAN+rVV10": 4.63, "range": "0.74 eV, 16% of their mean size", "signs": "agree"}, "in_rev-vdW-DF2": {"move_off_the_site_Å": 0.71, "height_over_the_clean_face's_outermost_atoms_Å": -4.26, "nearest_neighbours_Å": {"Mo": [2.37, 2.43, 2.49, 2.58, 2.75], "Si": [2.55, 2.79]}, "bader_charge_e": -0.76, "largest_move_of_a_film_atom_Å": 0.38, "it_and_its_neighbours_Å": "Cl 0.00 0.00 -4.26; Mo -1.01 1.56 -5.73; Mo -1.14 -1.45 -5.85; Mo 1.69 -0.42 -2.47; Si -0.53 -2.18 -3.04; Mo -2.53 -0.42 -4.06; Mo 1.80 -1.94 -5.00; Si 1.12 0.10 -6.81"}}], "doubts": ["Some of these results are doubtful; see the notes after them."], "notes_on_the_results": {"doubts": ["The state at 0.6 Å isn't the lowest that was found. A structure with the guest over 2.4 Å from the site lies 0.60 eV lower, in rev-vdW-DF2 on the structures' mesh, and such structures weren't sought for themselves.", "The state at 1.5 Å isn't the lowest that was found. A structure with the guest over 2.4 Å from the site lies 0.71 eV lower, in rev-vdW-DF2 on the structures' mesh, and such structures weren't sought for themselves.", "The state at 2.4 Å isn't the lowest that was found. A structure with one of the film's atoms moved by over 1.5 Å lies 1.25 eV lower, in rev-vdW-DF2 on the structures' mesh, and such structures weren't sought for themselves."]}, "run_times": ["rev-vdW-DF2 single points on a crystal at several volumes in VASP, 2 runs (1 to 8 atoms): 353 to 710 s each on 16 vCPUs (AMD EPYC).", "RPBE single points on a crystal at several volumes in VASP, 2 runs (1 to 8 atoms): 25 to 120 s each on 16 vCPUs (AMD EPYC).", "BEEF-vdW single points on a crystal at several volumes in VASP, 2 runs (1 to 8 atoms): 420 to 517 s each on 16 vCPUs (AMD EPYC, Intel Xeon).", "r²SCAN+rVV10 single points on a crystal at several volumes in VASP, 2 runs (1 to 8 atoms): 94 to 455 s each on 16 vCPUs (AMD EPYC).", "a search with the learned potential PET-MAD, 5 runs (52 atoms): 41 to 124 s each on 16 vCPUs (AMD EPYC).", "rev-vdW-DF2 relaxation of a slab in VASP, with the learned potential PET-MAD choosing the steps, 12 runs (52 atoms): 652 to 2,213 s each on 16 vCPUs (AMD EPYC, Intel Xeon).", "rev-vdW-DF2 single point on a slab in VASP, with Bader's charges by critic2, 6 runs (52 atoms): 585 to 922 s each on 16 vCPUs (AMD EPYC, Intel Xeon).", "RPBE, BEEF-vdW and r²SCAN+rVV10 single points on a slab in VASP, 5 runs (52 atoms): 1,864 to 2,684 s each on 16 vCPUs (AMD EPYC, Intel Xeon).", "rev-vdW-DF2 test for spin in VASP, 5 runs (52 atoms): 1,107 to 1,762 s each on 16 vCPUs (AMD EPYC, Intel Xeon).", "rev-vdW-DF2 relaxation of a molecule, and its single points in four functionals, in VASP, 2 runs (2 atoms): 132 to 182 s each on 16 vCPUs (AMD EPYC)."]}